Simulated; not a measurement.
{"formula": "Cs2RuCl6", "space_group": "Fm-3m", "property": "refractive index and optical absorption", "method": {"name": "r²SCAN+rVV10 by independent particles, moved to HSE06's gap, without excitons, local fields, phonons or spin–orbit coupling", "program": "dft", "known_error": "We have no test on magnets, and in our tests on 54 other crystals with direct gaps over 1.2 eV, it missed the refractive index measured below the gap by 3% on average."}, "notes": ["The onsets share the error of HSE06's gap. In our one test on a magnet of a 4d or 5d metal HSE06's gap was about 2 eV wider than the measured one, and in 44 magnetic insulators of 3d metals it missed by 0.7 eV on average.", "The remaining notes are on the crystal's structure and ground state.", "Without a U, the gap in r²SCAN+rVV10 of a compound with moments on an open d shell can be several times too narrow.", "r²SCAN+rVV10 can choose the wrong magnetic order, or give one to a crystal that really has none."], "caution": "Some of these results are doubtful; see the notes after them.", "values": {"refractive_index_at_long_wavelengths": 1.94, "electronic_permittivity": 3.76, "refractive_index_at_589_nm": 1.79, "abbe_number": null, "onset_of_direct_absorption_at_1_per_μm_eV": 1.9, "onset_above_band_gap_eV": 0.16, "onset_of_direct_absorption_at_10_per_μm_eV": 1.96, "direct_absorption_at_589_nm_per_μm": 0.051, "efficiency_of_an_ideal_solar_cell_0.5_μm_thick_by_direct_absorption_percent": 10.4}, "structure": {"cell": {"a": 10.119}, "sites": [["Cs", "8c", 0.25, 0.25, 0.25], ["Ru", "4a", 0, 0, 0], ["Cl", "24e", 0.2316, 0, 0]], "relaxed_in": "r²SCAN+rVV10", "starting_structure": "a calculated one from the Materials Cloud three-dimensional crystals database, as copied in the data set Massive Atomic Diversity"}, "ground_state": {"method": "r²SCAN+rVV10", "program": "dft", "energy_above_hull_meV_per_atom": 0, "magnetic_order": "antiferromagnetic"}, "notes_on_the_results": {"notes": ["Every transition is moved up by 1.38 eV, which makes the least direct gap 1.74 eV, as in HSE06. That is also its band gap.", "The transition across r²SCAN+rVV10's least direct gap is forbidden or nearly so: its Kane energy 2|p|²/m is under 0.01 eV. No transition at that point up to 3.0 eV higher has a mean Kane energy of 1 eV.", "Some polarisation reaches 1 per μm at 1.85 eV, but from 2.63 to 3.06 eV none does, and only at 3.11 eV do they all. In between, the strongest absorption falls back to 0.00 per μm, at 2.22 eV.", "Up to 9 eV, the mean ε₂, smoothed, has 5 peaks, of which the lowest in energy and the most prominent are 1.1 at 2.0 eV, 3.1 at 4.0 eV, 3.6 at 5.4 eV and 3.8 at 6.8 eV.", "Light of 589 nm lies above the direct gap, so the index there is the real part of a complex one, which we haven't tested and which can change fast with the wavelength. The mean index doesn't rise from 656 nm to 486, where it is 2.24 and 2.01, so it has no Abbe number.", "Sunlight (AM1.5G) offers 21.3 mA/cm² above the band gap of 1.74 eV, of which a film 500 nm thick on a mirror, with no reflection at its front, absorbs 8.0. With only the radiative loss of a perfect absorber with that gap, a film's efficiency would be 10.4%. That is as uncertain as the absorption near the edge.", "The shift exceeds the gap that it corrects, so the strength of the absorption near the edge is uncertain. Where that absorption is strong, the index is uncertain too, even at long wavelengths. In a magnet one shift for all transitions is crude, and those within an ion's own shell, which colour many such crystals, are missing. Its magnetic order, with its orbitals, has less symmetry than the given structure, and so adds to any difference between polarisations. Domains, or warmth, would average that part out.", "The order of its spins splits polarisations that the given structure makes alike, so the spread of the onsets is unsure, and the birefringence may owe something to that order.", "A weaker band lies below the main absorption, and the onset at 1 per μm may be either's.", "The remaining notes are on the crystal's structure and ground state.", "A distortion to a lower symmetry strains the crystal by up to 1.3% and shifts atoms by up to 0.02 Å, which is averaged out in the structure that is given.", "The ground state leaves out spin–orbit coupling, which is strong on Ru, and can change or remove the moments, and with them the order and any gap."]}, "run_times": {"this_property": ["HSE06 single point with band energies (18 atoms, 15 k-points, bands at 6 k-points, spin-polarised): 56 s on 16 vCPUs (AMD EPYC).", "r²SCAN+rVV10 single point with independent-particle optics, 2 runs (18 atoms, 81 k-points, spin-polarised): 37 s (1 k-point for the optics, 34 empty bands) and 19 min (102 empty bands) on 16 vCPUs (AMD EPYC).", "Together these used 5.5 vCPU-hours."]}}